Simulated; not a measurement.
{"formula": "BiGa2CrO6", "space_group": "C2/c", "property": "Bader charges", "method": {"name": "r²SCAN+U (U = 1 eV on Cr), with Bader's analysis of the density", "program": "our DFT code", "known_error": "In our tests on over 100 crystals, our DFT code's and VASP's mean charges of an element differed by 0.01 e in the median, and by about 0.3 e at most, in perchlorates, where our DFT code's match a calculation with all the electrons."}, "notes": ["Sites are numbered by element in the order of the structure's list, and are given only where an element's atoms differ by 0.05 e or more.", "A Bader charge is not an oxidation state: in a salt it's usually smaller, and in an alloy it also counts how the atoms share the space.", "Our own script averages the atoms' charges, and gives any maximum of the density on a bond between two like atoms of a non-metal or metalloid to those atoms.", "The values leave out spin–orbit coupling.", "The remaining notes are on the crystal's structure and ground state.", "In our tests on oxides, the gap in r²SCAN with a U missed measured ones by 0.5 eV on average, and was about as often too wide as too narrow.", "r²SCAN+U can choose the wrong magnetic order, or give one to a crystal that really has none."], "structure": {"cell": {"a": 9.449, "b": 9.845, "c": 5.391, "beta": 96.79}, "sites": [["Bi", "4e", 0, 0.1133, 0.25], ["Ga", "8f", 0.1855, 0.4068, 0.3105], ["Cr", "4e", 0, 0.7082, 0.25], ["O", "8f", 0.102, 0.2788, 0.0914], ["O", "8f", 0.1254, 0.1439, 0.6371], ["O", "8f", 0.1405, 0.4311, 0.6374]], "relaxed_in": "r²SCAN+U (U = 1 eV on Cr)", "starting_structure": "a calculated one from the Alexandria database"}, "values": {"mean_charges_e": {"Bi": 1.91, "Ga": 1.94, "Cr": 1.93, "O": -1.28}, "charges_of_unlike_sites_e": {"O1": -1.25, "O2": -1.29, "O3": -1.3}, "mean_basin_volumes_Å3": {"Bi": 18.6, "Ga": 8.8, "Cr": 7.9, "O": 13.4}}, "ground_state": {"method": "r²SCAN+U", "program": "our DFT code", "energy_above_hull_meV_per_atom": 99, "magnetic_order": "antiferromagnetic"}, "run_times": {"this_property": ["Our DFT code, r²SCAN+U single point with Bader charges (20 atoms, 160 k-points, spin-polarised): 62 s on 16 vCPUs (AMD EPYC)."]}}